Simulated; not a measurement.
{"formula": "Ca2Sb2S5", "space_group": "P2_1/c", "property": "point defect", "of": {"defect": "interstitial H"}, "method": {"name": "HSE06 supercell at one k-point, with the atoms held where r²SCAN+rVV10 left them after a search in PBEsol, and corrected for its size", "program": "VASP 6.6.1, with our DFT code for the band gap and the permittivities, and pydefect 0.10.1 for the correction", "known_error": "Hydrogen's levels were 0.09 eV from measured ones on average in eight semiconductors."}, "notes": ["Charges from +1 to −1 were calculated, in a supercell of 72 atoms whose images lie 11.4 Å apart. There, at one mean-value k-point, away from Γ, VASP relaxed eleven defect structures with PBEsol, and then, with r²SCAN+rVV10, the best at each charge that the defect held. A relaxation stops, often at its first step in the second functional, once it is predicted to gain under 4 meV more in the first or 8 meV in the second, and that gain is counted. One that runs out of steps may have up to 50 meV left. The size correction (after Kumagai and Oba) uses a static permittivity of 12.1 to 19.0 by axis.", "Only its likeliest places were calculated, so a lower one may have been missed. Only the nearest neighbours are listed, so longer bonds may be left out.", "The remaining notes are on the crystal's structure and ground state.", "The gap in r²SCAN+rVV10 is typically 20 to 30% too narrow, by our tests."], "values": {"host_band_gap_eV": 2.14, "stable_charges": [1, -1], "transition_levels": [{"charges": "+1/-1", "above_valence_band_eV": 1.37, "below_conduction_band_eV": 0.77}]}, "structure": {"cell": {"a": 15.04, "b": 5.689, "c": 11.33, "beta": 111.17}, "sites": [["Ca", "4e", 0.1059, 0.2211, 0.3068], ["Ca", "4e", 0.3342, 0.231, 0.1672], ["Sb", "4e", 0.124, 0.7421, 0.5721], ["Sb", "4e", 0.3846, 0.6596, 0.9467], ["S", "4e", 0.0976, 0.7225, 0.2754], ["S", "4e", 0.1209, 0.191, 0.0633], ["S", "4e", 0.2983, 0.7309, 0.1581], ["S", "4e", 0.3044, 0.2206, 0.4033], ["S", "4e", 0.4998, 0.0111, 0.6534]], "relaxed_in": "r²SCAN+rVV10", "starting_structure": "a measured one from the Crystallography Open Database"}, "ground_state": {"method": "r²SCAN+rVV10", "program": "our DFT code", "energy_above_hull_meV_per_atom": 1, "magnetic_order": "none"}, "notes_on_the_results": {"notes": ["VASP then ran HSE06 on four of the defect's structures and on the perfect cell, with the atoms held. Those are the states that were stable in r²SCAN or might become so, and the hybrid hasn't tested any other charge. The valence-band top is the perfect cell's highest level, moved by r²SCAN's step from its k-point to the true top, and the gap of 2.1 eV is HSE06's by our DFT code. These values leave out spin–orbit coupling, which narrows the ground state's gap by 0.05 eV.", "As the Fermi level rises through the gap, the defect's charge goes from +1 to −1. (+1/−1) lies 1.37 eV above the valence-band top and 0.77 eV below the conduction-band bottom. It takes more than one electron at once (negative U), and there the charge 0 lies 0.42 eV higher.", "Counting from the valence-band top, the study from r²SCAN+rVV10's energies, in the same gap, has (+1/−1) at 1.19 eV.", "At a charge of +1, it has 1 S at 1.38 Å. At a charge of −1, it has 1 Sb at 1.86 Å."]}, "run_times": {"this_property": ["Our DFT code, r²SCAN single point (36 atoms, 12 k-points): 28 s on 4 vCPUs (AMD EPYC).", "Our DFT code, r²SCAN single point (36 atoms, 48 k-points): 23 s on 16 vCPUs (AMD EPYC).", "Our DFT code, r²SCAN single point with band energies, 6 runs (36 atoms, 12 k-points): from 13 s (bands at 10 k-points) to 52 s (bands at 60 k-points) on 16 vCPUs (AMD EPYC), summing to 2.6 min.", "Our DFT code, HSE06 single point with band energies (36 atoms, 12 k-points, bands at 2 k-points): 3.6 min on 32 vCPUs (Intel Xeon).", "Our DFT code, r²SCAN single point with band energies (36 atoms, 30 k-points, bands at 4 k-points): 25 s on 16 vCPUs (Intel Xeon).", "Our DFT code, r²SCAN DFPT Γ-point phonons, permittivity and Born charges with their ground state (36 atoms, 18 k-points): 92 min on 16 vCPUs (Intel Xeon).", "pydefect, finite-size charge corrections, 18 runs: 2 to 3 s each on 4 vCPUs (AMD EPYC), summing to 43 s.", "Its runs, timed or not, include those on the perfect crystal, and the semilocal search for the defect's structures."]}}